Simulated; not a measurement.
{"formula": "Cu2GeTe3", "space_group": "Cc", "property": "Bader charges", "method": {"name": "r²SCAN+rVV10, with Bader's analysis of the density", "program": "our DFT code", "known_error": "In our tests on over 100 crystals, our DFT code's and VASP's mean charges of an element differed by 0.01 e in the median, and by about 0.3 e at most, in perchlorates, where our DFT code's match a calculation with all the electrons."}, "notes": ["Sites are numbered by element in the order of the structure's list, and are given only where an element's atoms differ by 0.05 e or more.", "A Bader charge is not an oxidation state: in a salt it's usually smaller, and in an alloy it also counts how the atoms share the space.", "Our own script averages the atoms' charges, and gives any maximum of the density on a bond between two like atoms of a non-metal or metalloid to those atoms.", "Electrons between the atoms, as in an electride, count as an atom's unless the density has a maximum there.", "The values leave out spin–orbit coupling.", "The remaining notes are on the crystal's structure and ground state.", "r²SCAN+rVV10 puts Cu's and Ag's filled d levels too high, so such a compound's gap is typically 0.6 to 1.1 eV too narrow, and can close."], "structure": {"cell": {"a": 7.274, "b": 12.623, "c": 7.308, "beta": 109.35}, "sites": [["Cu", "4a", 0, 0.0837, 0], ["Cu", "4a", 0.0141, 0.2515, 0.5046], ["Ge", "4a", 0.0197, 0.4135, 0.0179], ["Te", "4a", 0.3741, 0.0887, 0.1259], ["Te", "4a", 0.3831, 0.2541, 0.6373], ["Te", "4a", 0.3995, 0.4152, 0.1312]], "relaxed_in": "r²SCAN+rVV10", "starting_structure": "a calculated one from the Open Quantum Materials Database"}, "values": {"mean_charges_e": {"Cu": 0.19, "Ge": 0.4, "Te": -0.26}, "charges_of_unlike_sites_e": {"Te1": -0.22, "Te2": -0.29, "Te3": -0.28}, "mean_basin_volumes_Å3": {"Cu": 16.7, "Ge": 21.4, "Te": 34.5}}, "ground_state": {"method": "r²SCAN+rVV10", "program": "our DFT code", "energy_above_hull_meV_per_atom": 17, "magnetic_order": "none"}, "run_times": {"this_property": ["Our DFT code, r²SCAN+rVV10 single point with Bader charges (12 atoms, 288 k-points): 37 s on 16 vCPUs (AMD EPYC)."]}}